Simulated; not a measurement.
{"formula": "LiP4N7", "space_group": "C2/c", "property": "refractive index and optical absorption", "method": {"name": "r²SCAN by independent particles, moved to HSE06's gap, without excitons, local fields, phonons or spin–orbit coupling", "program": "dft", "known_error": "In our tests on 54 crystals with direct gaps over 1.2 eV, it missed the refractive index measured below the gap by 3% on average, while Abbe numbers were about a quarter too high, and absorption near the edge was often only half the measured."}, "notes": ["Coordinates of k are in the reciprocal axes of the conventional cell.", "The remaining notes are on the crystal's structure and ground state.", "The gap in r²SCAN is typically 20 to 30% too narrow, by our tests."], "values": {"refractive_index_at_long_wavelengths": 1.99, "electronic_permittivity": 3.96, "refractive_index_at_589_nm": 2.02, "refractive_index_at_589_nm_by_polarisation": {"at 10° from a": 1.99, "nearly perpendicular to the ab plane": 2.04, "along b": 2.04}, "birefringence_at_long_wavelengths": 0.051, "birefringence_at_589_nm": 0.056, "abbe_number": 47, "onset_of_direct_absorption_at_1_per_μm_eV": 5.8, "onset_above_band_gap_eV": 0.59, "onset_of_direct_absorption_at_10_per_μm_eV": 6.4, "direct_absorption_at_589_nm_per_μm": 0, "efficiency_of_an_ideal_solar_cell_0.5_μm_thick_by_direct_absorption_percent": 0.0}, "structure": {"cell": {"a": 11.897, "b": 8.315, "c": 5.122, "beta": 101.41}, "sites": [["Li", "4e", 0, 0.2126, 0.25], ["P", "8f", 0.1226, 0.4235, 0.7751], ["P", "8f", 0.1615, 0.0752, 0.8226], ["N", "4e", 0, 0.4972, 0.25], ["N", "8f", 0.1208, 0.064, 0.1034], ["N", "8f", 0.1301, 0.2444, 0.6809], ["N", "8f", 0.1914, 0.4553, 0.0899]], "relaxed_in": "r²SCAN", "starting_structure": "a guess, made by putting other elements into another crystal's structure, and relaxing or resizing it with learned potentials"}, "ground_state": {"method": "r²SCAN", "program": "dft", "energy_above_hull_meV_per_atom": 0, "magnetic_order": "none"}, "notes_on_the_results": {"notes": ["Every transition is moved up by 0.88 eV, which makes the least direct gap 5.23 eV, as in HSE06. That is also its band gap, to within 0.02 eV.", "The transition across r²SCAN's least direct gap, at a point near k = (0, 0.42, 0), is weak: its Kane energy 2|p|²/m is 0.03 eV, as a mean over polarisations. The first transition at that point whose mean Kane energy is 1 eV or more lies 0.95 eV higher.", "Direct absorption that is under 1 per μm, but can still matter in a thick piece, begins at the least direct gap of 5.23 eV.", "Some polarisation reaches 1 per μm at 5.78 eV, and at 6.05 eV all of them do, a spread of 0.28 eV. The first polarisation lies at 30° from c and the last at 37° from c, 67° apart.", "Up to 12 eV, the mean ε₂, smoothed by 0.1 eV, has a peak of 5.8 at 9.7 eV.", "The onsets share the error of HSE06's gap. In our tests on crystals other than halides to which it gave 4 to 6 eV, HSE06 missed 14 measured band gaps by 0.4 eV on average, nearly always too narrow, and 28 edges of absorption by as much, either way."]}, "run_times": {"this_property": ["HSE06 single point with band energies (24 atoms, 36 k-points, bands at 5 k-points): 18 s on 16 vCPUs (Intel Xeon).", "r²SCAN single point with independent-particle optics (24 atoms, 75 k-points, 118 bands, k·p interpolation between the k-points): 68 s on 4 vCPUs (Intel Xeon).", "r²SCAN single point with independent-particle optics (24 atoms, 75 k-points, 1 k-point for the optics, 38 empty bands): 27 s on 4 vCPUs (Intel Xeon).", "Together these used 11 vCPU-minutes."]}}